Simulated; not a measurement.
{"series": "Loss of CO from Ru(CO)ₙ as a neutral molecule, in the gas", "what_changes": "the number of ligands, n", "about": "These values are gathered from the members' own records, and the series may have further members that aren't given here. A pair of members is compared in the methods that have both. The methods disagree on it if two put it in opposite orders, each by more than any stated margin, and it's otherwise too close to tell if one is within that margin. Signs are counted likewise. A percentage is null where the mean size is within the margin. Agreement between methods doesn't show that they're right.", "quantities": [{"quantity": "the reaction's enthalpy at 298 K, in kJ/mol", "methods_and_checks": ["Single points, in Gaussian bases, on PBE0-D3(BJ) structures, with shared vibrational and spin–orbit terms. CCSD(T) is in a triple-zeta basis, with MP2's correction to quadruple zeta. A member may never have been made. The check that follows covers only the members that are marked as within it. On 25 measured binding enthalpies of neutral ligands (mostly CO on transition metals, and amines and ethers on group 13), ωB97M-V is off by a mean of 13 kJ/mol (12%), and misses the marks that were set beforehand."], "members": [{"member": "Ru(CO)5", "note": "It's within the check.", "ωB97M-V": 125.8, "PBE0-D3(BJ)": 140.5, "r²SCAN-D4": 145.1, "ωB97M(2)": 138.5, "CCSD(T)": 124.1}, {"member": "Ru(CO)4", "note": "It's within the check.", "ωB97M-V": 157.5, "PBE0-D3(BJ)": 178.1, "r²SCAN-D4": 184.9, "ωB97M(2)": 171.1, "CCSD(T)": 162.2}, {"member": "Ru(CO)3", "note": "It's within the check. In ωB97M-V the triplet of Ru(CO)2 is only 18 kJ/mol higher, which is too little to be sure of its spin.", "ωB97M-V": 148.7, "PBE0-D3(BJ)": 173.7, "r²SCAN-D4": 185.5, "ωB97M(2)": 161.4, "CCSD(T)": 151.8}], "agreement": {"margin": 4.0, "all methods": {"on_each_member's_sign": {"agree": 3, "disagree": 0}, "on_each_pair's_order": {"agree": 2, "disagree": 0, "too_close_to_tell": 1}}, "PBE0-D3(BJ) against ωB97M-V": {"on_each_member's_sign": {"agree": 3, "disagree": 0}, "on_each_pair's_order": {"agree": 3, "disagree": 0}, "mean_difference": 20.1, "mean_absolute_difference_as_percent_of_the_mean_size": 14.0, "mean_absolute_difference_in_changes_between_members_as_percent_of_their_mean_size": 32.5}, "r²SCAN-D4 against ωB97M-V": {"on_each_member's_sign": {"agree": 3, "disagree": 0}, "on_each_pair's_order": {"agree": 2, "disagree": 0, "too_close_to_tell": 1}, "mean_difference": 27.8, "mean_absolute_difference_as_percent_of_the_mean_size": 19.3, "mean_absolute_difference_in_changes_between_members_as_percent_of_their_mean_size": 55.2}, "ωB97M(2) against ωB97M-V": {"on_each_member's_sign": {"agree": 3, "disagree": 0}, "on_each_pair's_order": {"agree": 3, "disagree": 0}, "mean_difference": 13.0, "mean_absolute_difference_as_percent_of_the_mean_size": 9.0, "mean_absolute_difference_in_changes_between_members_as_percent_of_their_mean_size": 2.8}, "CCSD(T) against ωB97M-V": {"on_each_member's_sign": {"agree": 3, "disagree": 0}, "on_each_pair's_order": {"agree": 3, "disagree": 0}, "mean_difference": 2.03, "mean_absolute_difference_as_percent_of_the_mean_size": 2.2, "mean_absolute_difference_in_changes_between_members_as_percent_of_their_mean_size": 20.2}}}, {"quantity": "the length of the bond that breaks, in Å", "methods_and_checks": ["Relaxed in PBE0-D3(BJ), in the DFT code. On 33 measured gas-phase bond lengths, PBE0-D3(BJ) is off by a mean of 0.009 Å (0.5%), and passes the marks that were set beforehand."], "members": [{"member": "Ru(CO)5", "PBE0-D3(BJ)": 1.942}, {"member": "Ru(CO)4", "PBE0-D3(BJ)": 1.939}, {"member": "Ru(CO)3", "PBE0-D3(BJ)": 1.918}]}]}